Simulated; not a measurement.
{"formula": "NaLi3GeO4", "space_group": "I4_1/a", "property": "lattice thermal conductivity", "of": {"temperature_K": 300}, "method": {"name": "the phonons' Boltzmann equation with three-phonon, four-phonon and isotope scattering, and wave-like tunnelling between branches, on forces from r²SCAN", "program": "The DFT code, phono3py 4.13 and FourPhonon 1.3, with our own scripts for the force constants", "known_error": "In our test of r²SCAN near 300 K on 7 crystals with such strongly damped phonons, it was typically a factor of 1.4 from the measured value, and mostly too low."}, "notes": ["The conductivity is a mean over directions, for the perfect lattice as it is at 0 K, whether or not that survives to this temperature.", "The force constants were fitted to the forces in 36 randomly displaced supercells, with Born charges found by perturbation theory with r²SCAN.", "The strongest bonds set the cubic forces' share, which says little of a loosely held atom.", "The carriers' medians are weighted by the heat that each mode carries, and that of the free path needn't be the product of the other two. These medians follow whichever modes still carry the heat, so more scattering can raise them.", "Branches are counted from the lowest at each wavevector.", "The phonons' mesh has 150 wavevectors, and a listed mode's share of the heat is that of all its equivalent wavevectors together. The modes nearest Γ also stand for the longer waves that the mesh misses, so their shares, and those of the lowest frequencies, depend on the mesh.", "Tunnelling between branches is in the conductivity, and is left out of the shares of the heat and of the medians.", "Wavevectors q are in the reciprocal axes of the conventional cell.", "The remaining notes are on the crystal's structure and ground state.", "The gap in r²SCAN is typically 20 to 30% too narrow, by our tests."], "caution": "Some of these results are doubtful; see the notes after them.", "structure": {"origin_choice": 2, "cell": {"a": 11.02, "c": 12.715}, "sites": [["Na", "16f", 0.227, 0.011, 0.408], ["Li", "16f", 0.0089, 0.1053, 0.3186], ["Li", "16f", 0.0219, 0.0933, 0.0563], ["Li", "16f", 0.0285, 0.0873, 0.5635], ["Ge", "16f", 0.0333, 0.0743, 0.8072], ["O", "16f", 0.0529, 0.4022, 0.9215], ["O", "16f", 0.0608, 0.421, 0.6955], ["O", "16f", 0.082, 0.4218, 0.1842], ["O", "16f", 0.0861, 0.4147, 0.4483]], "relaxed_in": "r²SCAN", "starting_structure": "a measured one from the Crystallography Open Database"}, "values": {"conductivity_W_per_m_K": 1.9, "conductivity_by_axis_W_per_m_K": {"a": 1.9, "b": 1.9, "c": 2.0}, "isotopically_pure_conductivity_W_per_m_K": 1.9, "conductivity_in_100_nm_grains_W_per_m_K": 1.7, "conductivity_by_axis_within_one_100_nm_grain_W_per_m_K": {"a": 1.6, "b": 1.6, "c": 1.8}, "frequency_below_which_heat_is_carried_in_100_nm_grains_cm-1": {"50%": 56, "90%": 143}, "percent_of_heat_by_the_lowest_three_branches_in_100_nm_grains": 69, "lattice_thermal_diffusivity_mm2_per_s": 0.67, "isochoric_heat_capacity_MJ_per_m3_K": 2.86, "heat_carriers": {"median_free_path_nm": 17, "median_speed_km_per_s": 3.3, "median_lifetime_ps": 4.4, "percent_of_heat_capacity_that_carries_half_the_heat": 0.3}, "frequency_below_which_heat_is_carried_cm-1": {"50%": 50, "90%": 127}, "percent_of_heat_by_frequency_cm-1": {"0 to 25": 7, "25 to 50": 43, "50 to 75": 26, "75 to 100": 8, "100 to 125": 6, "125 to 150": 3, "150 to 175": 1, "175 to 200": 1, "200 to 225": 1, "over 225": 5}, "percent_of_heat_by_branch": {"1": 25, "2": 40, "3": 11, "4": 2, "5": 2, "6": 2, "7 to 216": 19}, "modes_that_carry_the_most_heat": [{"branch": 2, "at": "q = (1/5, 0, 1/3)", "equivalent_wavevectors": 8, "frequency_cm-1": 38, "speed_km_per_s": 3.6, "lifetime_ps": 15, "percent_of_heat": 8.9}, {"branch": 2, "at": "q = (1/5, 0, 0)", "equivalent_wavevectors": 4, "frequency_cm-1": 25, "speed_km_per_s": 4.2, "lifetime_ps": 21, "percent_of_heat": 7.2}, {"branch": 1, "at": "q = (1/5, 0, 0)", "equivalent_wavevectors": 4, "frequency_cm-1": 19, "speed_km_per_s": 3.1, "lifetime_ps": 32, "percent_of_heat": 5.8}, {"branch": 2, "at": "q = (1/5, 1/5, 1/3)", "equivalent_wavevectors": 8, "frequency_cm-1": 47, "speed_km_per_s": 3.7, "lifetime_ps": 7.6, "percent_of_heat": 4.0}, {"branch": 1, "at": "q = (1/5, 0, 1/3)", "equivalent_wavevectors": 8, "frequency_cm-1": 37, "speed_km_per_s": 3.5, "lifetime_ps": 6.4, "percent_of_heat": 3.5}, {"branch": 2, "at": "q = (0, 0, 1/3)", "equivalent_wavevectors": 2, "frequency_cm-1": 28, "speed_km_per_s": 3.3, "lifetime_ps": 20, "percent_of_heat": 3.3}, {"branch": 1, "at": "q = (0, 0, 1/3)", "equivalent_wavevectors": 2, "frequency_cm-1": 28, "speed_km_per_s": 3.3, "lifetime_ps": 20, "percent_of_heat": 3.3}, {"branch": 3, "at": "q = (1/5, 0, 0)", "equivalent_wavevectors": 4, "frequency_cm-1": 35, "speed_km_per_s": 5.7, "lifetime_ps": 4.4, "percent_of_heat": 2.8}], "heat_capacity_weighted_anharmonic_linewidth_percent_of_frequency": 4.5, "cubic_forces_at_classical_thermal_displacements_percent_of_harmonic": 19, "four_phonon_percent_of_heat_carrying_phonons_scattering": 11, "tunnelling_percent_of_conductivity": 41}, "ground_state": {"method": "r²SCAN", "program": "dft", "energy_above_hull_meV_per_atom": 0, "magnetic_order": "none"}, "notes_on_the_results": {"notes": ["The conductivity would be 9% higher without four-phonon scattering, and unchanged in the relaxation-time approximation.", "Our own correction for the longest sound waves, which phono3py's mesh samples poorly, gives 11% of the conductivity.", "The grains' walls are taken to scatter every phonon. The conductivity in grains includes 0.79 W/(m K) of tunnelling, which was calculated again with the walls' scattering added to the modes' widths. The values by axis within one grain include tunnelling.", "Tunnelling isn't calculated again for the mean values without four-phonon scattering and with one isotope of each element, but is held at 0.79 W/(m K).", "By the fitted force constants, the lowest optical mode at Γ is 65 cm⁻¹, with 82% of its kinetic energy on Na; and the lowest mode of the waves that double the cell, at q = (1/2, 1/2, 0), is 59 cm⁻¹, moving the atoms mostly along c, with 46% of its kinetic energy on Na, 25% on Ge and 22% on O. A mode can be low because its atoms are heavy, so these shares needn't show which atom is held most loosely.", "At 300 K its phonons are strongly damped. Heat then also shifts their frequencies, which is left out, and can change the value by a third or more.", "A separate calculation of its harmonic spectrum, by frozen waves, found no imaginary mode at its own wavevectors."]}, "run_times": {"this_property": ["Drawing of randomly displaced supercells: 14 s on 4 vCPUs (AMD EPYC).", "r²SCAN single point, 40 runs: from 20 s (216 atoms, 2 k-points) to 2.0 min (360 atoms, 2 k-points) on 16 vCPUs (Intel Xeon), summing to 40 min.", "r²SCAN DFPT permittivity and Born charges with their ground state (72 atoms, 16 k-points, further k-points of its own for the field's response): 59 s on 16 vCPUs (Intel Xeon).", "phono3py and FourPhonon, phonon Boltzmann transport with three-phonon scattering and randomly sampled four-phonon processes, after a fit of force constants to given forces (72 atoms, 150 three-phonon q-points): 48 min on 16 vCPUs (AMD EPYC).", "Together these used 24 vCPU-hours."]}}